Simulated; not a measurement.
{"property": "adsorption energy", "adsorbate": "SiMe3(OH)", "adsorbate_name": "hydroxytrimethylsilane", "adsorbate_formula": "C3H10OSi", "surface": "α-quartz SiO₂(0001) with 9.7 geminal silanols per nm²", "series": ["Adsorption of trimethylsilyl compounds, Me3SiX, on α-quartz SiO₂(0001) with 9.7 geminal silanols per nm², changing the group X", "Adsorption of SiMe3(OH) on hydroxylated SiO₂, changing its form and face"], "definition": "The energy of the slab with one adsorbate, less those of the relaxed clean slab and the free adsorbate, so that a negative one means binding. It has no zero-point, thermal or spin–orbit term.", "method": "Plane-wave PAW DFT, with a dipole correction and Gaussian smearing of 0.01 eV, extrapolated to none. r²SCAN+rVV10 relaxed the slabs at a cutoff of 570 eV with the Γ point. rev-vdW-DF2, RPBE-D3, HSE06-D3 and ωB97M-V are self-consistent single points on those structures, at 510 eV (570 for ωB97M-V). D3 is the dftd3 library's, with zero damping for RPBE and Becke–Johnson damping for HSE06. The free adsorbate is in a box, at Γ, relaxed from a conformer that the learned potential OrbMol chose. The DFT code's cutoffs are the middle of a smooth edge, and its single points have its search for lower electronic states. The slab's runs have no spin, and that with the adsorbate was tested for a magnetic state.", "slab": "The slab was cut from the bulk crystal, with five planes of Si. Its lowest layers are held at the bulk's places, and their cut bonds are capped with OH. Its top was annealed with the learned potential PET-MAD-S 1.6, and r²SCAN+rVV10 then chose among several forms. Its cell has 35 Si, 84 O and 28 H, and one adsorbate on one side, which is 0.70 per nm².", "search": "The learned potential PET-MAD with D3 and another learned potential proposed poses from 240 starts and 48 further moves. DFT took a few steps in 10 trials, and went on to relax 5. The search was for the whole molecule, and didn't look for its reactions, whose products may lie much lower. Starts were put in contact, so a barrier may lie between the gas and a structure here.", "known_errors": "Against 14 measured energies of small molecules on hydroxylated silica, r²SCAN+rVV10 failed our check. It missed them by 0.51 eV on average (95% of their mean), mostly binding too strongly, and changes between like cases by 0.30 eV (326%). The other methods' errors in the energies were 83% in rev-vdW-DF2, 78% in RPBE-D3, 101% in HSE06-D3 and 93% in ωB97M-V. All but one of those cases set a powder against the best site of a small patch of glass, which has deep hollows and strained Si. They leave out additions across a Si–O bond, by a rule made after the first results. On quartz, the one crystal, r²SCAN+rVV10's error was 5%. None of those adsorbates had Si. In 76 adsorptions of molecules on silicon and, less often, its oxide and nitride, mostly weak ones, the mean differences from our values corrected to CCSD(T) were 8% (0.05 eV) for r²SCAN+rVV10, 10% for rev-vdW-DF2, 12% for ωB97M-V, 15% for RPBE-D3 and 17% for HSE06-D3. In 70 random cases, two searches that were at least as thorough as this one differed by over 0.05 eV in five (by up to 1.2 eV, or about 50%), and in a sixth only one of them found a minimum with the molecule whole. So a lower structure is missed in a few per cent or more. In 25 cases, 1.3 to 2 times the area moved the energy by 0.02 eV on average (1%), and 0.19 at most. In 27 cases on nine crystalline faces, a slab half as thick again moved it by 0.01 eV on average (1%) and 0.08 at most, but on rutile TiO₂(110) the thickness moved it by up to 0.3 eV (12%).", "adsorption_energy_eV": {"r²SCAN+rVV10": -0.76, "rev-vdW-DF2": -0.72, "RPBE-D3": -0.62, "HSE06-D3": -0.81, "ωB97M-V": -0.69}, "agreement": "The 5 functionals agree on the sign. They span 0.19 eV, or 25% of r²SCAN+rVV10's value.", "log10_of_the_desorption_rate_per_s": {"about": "Only an estimate, which takes the binding energy for the barrier. Its prefactor of 1e16 per second is assumed, and could be off by two or three powers of ten. Each 0.1 eV of error in the energy is about another, and r²SCAN+rVV10 mostly binds too strongly, so the true rate is probably higher, and may lie outside the range. A reaction may come first.", "150 °C": {"r²SCAN+rVV10": 7, "range_over_the_functionals": [6, 9]}, "300 °C": {"r²SCAN+rVV10": 9, "range_over_the_functionals": [9, 11]}}, "in_r²SCAN+rVV10": {"geometry": {"about": "A bond here is a distance within 0.4 Å of the sum of two covalent radii, or 0.3 Å with H.", "binding": "No atom of it is within bonding distance of the surface. It donates 1 hydrogen bond and accepts 1 hydrogen bond.", "hydrogen_bonds_ang": [{"surface O–H···O": 1.55}, {"adsorbate O–H···O": 1.71}], "height_of_its_lowest_O_over_the_outermost_O_ang": 1.83, "its_most_changed_bonds_free_and_adsorbed_ang": {"O–H": [[0.958, 0.979]], "Si–O": [[1.657, 1.671]]}, "largest_move_in_the_slab_but_for_H_ang": {"O": 0.39}, "shortest_distance_to_its_periodic_images_ang": 8.6}, "parts_of_the_energy_eV": {"straining_the_slab": 0.3, "straining_the_adsorbate": 0.03, "joining_the_two_in_those_shapes": -1.09}, "rVV10's_term_within_the_whole_eV": -0.22, "bader_charges_e": {"net_on_the_adsorbate's_atoms": 0.03, "at_its_closest_bonds_before_and_after": {"surface H (which had bonds to 1 O)": [0.64, 0.67], "adsorbate O (which had bonds to 1 H and 1 Si)": [-1.43, -1.48], "adsorbate H (which had bonds to 1 O)": [0.58, 0.65], "surface O (which had bonds to 1 H and 1 Si)": [-1.5, -1.5]}}, "dipole_of_the_free_adsorbate_debye": 1.27, "shift_of_the_vacuum_level_on_adsorption_eV": -0.31, "other_relaxed_structures": [{"binding": "No atom of it is within bonding distance of the surface. It donates 1 hydrogen bond.", "energy_from_the_same_zero_eV": -0.48}], "structure": {"about": "In Å, from the slab's nearest atom, with z along the outward normal.", "cell_ang": [[12.878, 0.0, 0.0], [-6.439, 11.153, 0.0], [0.0, 0.0, 30.0]], "adsorbate": ["Si -1.25 -1.49 2.28", "C -0.58 -3.18 1.87", "H -0.57 -3.82 2.75", "H 0.44 -3.12 1.50", "H -1.19 -3.67 1.11", "C -3.04 -1.59 2.76", "H -3.45 -0.60 2.98", "H -3.18 -2.21 3.66", "H -3.63 -2.04 1.96", "C -0.20 -0.67 3.57", "H -0.16 -1.26 4.49", "H 0.83 -0.55 3.22", "H -0.58 0.32 3.82", "O -1.14 -0.51 0.93", "H -1.89 -0.49 0.31"], "nearest_atoms_of_the_slab": ["H 0.00 0.00 0.00", "O -2.99 -0.38 -1.01", "H -3.36 -1.29 -1.05", "O 0.66 0.34 -0.68", "H 0.30 -4.74 -0.79", "O -1.72 -5.13 -1.09", "H 1.61 -2.83 -0.92", "O 1.25 -4.55 -0.79", "O -3.44 -3.02 -0.81", "Si -3.47 0.94 -1.81", "H -4.39 -3.27 -0.84", "Si -2.46 -3.88 -1.81", "O 2.03 -1.95 -1.05", "H -2.13 -6.01 -0.92", "O -2.14 1.73 -2.27", "O -1.22 -2.95 -2.25", "O -4.35 1.92 -0.84", "H 0.82 1.97 -0.85", "Si 1.34 -0.66 -1.75"]}}, "orbital_levels_from_the_vacuum_eV": {"about": "A thin slab's edges differ from a thick crystal's, and may be those of either face. An empty level within 1.2 eV of the vacuum is left out.", "r²SCAN+rVV10": {"clean_slab_over_the_whole_zone": {"highest_filled": -8.37, "lowest_empty": -1.91}, "free_adsorbate": {"highest_filled": -6.87}, "with_the_adsorbate_on_the_mesh": {"highest_filled": -7.09, "lowest_empty": -1.59, "shares_of_those_on_the_adsorbate": [0.97, 0.02]}}, "HSE06": {"clean_slab_over_the_whole_zone": {"highest_filled": -9.29, "lowest_empty": -1.64}, "free_adsorbate": {"highest_filled": -7.61}, "with_the_adsorbate_on_the_mesh": {"highest_filled": -7.78, "lowest_empty": -1.32, "shares_of_those_on_the_adsorbate": [0.98, 0.03]}}}, "runs_below": "They are those on the slab with its adsorbate, and any that ran out of memory. The references' had like inputs, and are left out with their warnings. The first steps were stopped after six on purpose, which the DFT code can call a failure.", "run_times": ["relaxations with a learned potential, and not DFT (162 atoms): 33 s on one shared H100.", "search for poses with the learned potential PET-MAD-S 1.6.0 and D3 (162 atoms): 1,799 s on 16 vCPUs (AMD EPYC).", "r²SCAN+rVV10 first steps from several poses in the DFT code, 3 runs (162 atoms): 132 to 412 s each on 8 vCPUs (AMD EPYC).", "r²SCAN+rVV10 relaxation, 5 runs (162 atoms): 28 to 947 s each on 8 vCPUs (AMD EPYC, Intel Xeon).", "r²SCAN+rVV10 single point, 2 runs (162 atoms): 126 to 174 s each on 8 vCPUs (AMD EPYC).", "rev-vdW-DF2 and RPBE single points (162 atoms): 32 s on 8 vCPUs (AMD EPYC).", "HSE06 single point (162 atoms): 267 s on 8 vCPUs (AMD EPYC).", "ωB97M-V single point (162 atoms): 842 s on 8 vCPUs (AMD EPYC)."]}